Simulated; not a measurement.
{"formula": "Rb2Al2Sb2O7", "space_group": "P-3m1", "property": "Bader charges", "method": {"name": "r²SCAN, with Bader's analysis of the density", "program": "our DFT code", "known_error": "In our tests on over 100 crystals, our DFT code's and VASP's mean charges of an element differed by 0.01 e in the median, and by about 0.3 e at most, in perchlorates, where our DFT code's match a calculation with all the electrons."}, "notes": ["Sites are numbered by element in the order of the structure's list, and are given only where an element's atoms differ by 0.05 e or more.", "A Bader charge is not an oxidation state: in a salt it's usually smaller, and in an alloy it also counts how the atoms share the space.", "Our own script averages the atoms' charges, and gives any maximum of the density on a bond between two like atoms of a non-metal or metalloid to those atoms.", "The values leave out spin–orbit coupling.", "The remaining notes are on the crystal's structure and ground state.", "The gap in r²SCAN is typically 20 to 30% too narrow, by our tests."], "values": {"mean_charges_e": {"Rb": 0.87, "Al": 2.57, "Sb": 1.85, "O": -1.51}, "charges_of_unlike_sites_e": {"O1": -1.71, "O2": -1.48}, "mean_basin_volumes_Å3": {"Rb": 25.1, "Al": 3.6, "Sb": 25.6, "O": 18.0}}, "structure": {"cell": {"a": 5.686, "c": 8.399}, "sites": [["Rb", "2d", "1/3", "2/3", 0.4071], ["Al", "2c", 0, 0, 0.2037], ["Sb", "2d", "1/3", "2/3", 0.848], ["O", "1a", 0, 0, 0], ["O", "6i", 0.1679, 0.8321, 0.7202]], "relaxed_in": "r²SCAN", "starting_structure": "a calculated one from the Materials Project"}, "ground_state": {"method": "r²SCAN", "program": "our DFT code", "energy_above_hull_meV_per_atom": 0, "magnetic_order": "none"}, "run_times": {"this_property": ["Our DFT code, r²SCAN single point with Bader charges (13 atoms, 240 k-points): 14 s on 4 vCPUs (AMD EPYC)."]}}